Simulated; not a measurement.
{"series": "Core levels after adsorption of AcOH on hydroxylated amorphous oxides", "what_changes": "the oxide", "about": "These values are gathered from the members' own records, and the series may have further members that aren't given here. A pair of members is compared in the methods that have both. The methods disagree on it if two put it in opposite orders, each by more than any stated margin, and it's otherwise too close to tell if one is within that margin. Signs are counted likewise. A percentage is null where the mean size is within the margin. Agreement between methods doesn't show that they're right.", "quantities": [{"quantity": "O 1s binding energy from the clean face's vacuum level, in eV", "methods_and_checks": ["Plane-wave PAW DFT in VASP 6.6.1, as the difference of total energies with and without a core hole, corrected on a surface for the hole's periodic images. Each functional takes the same structure, which r²SCAN+rVV10 in our DFT code relaxed, mostly from a learned potential's proposal. Each element's binding energies are tied to one measured line, so the functionals' agreement on their size shows little, and it's their changes between members that test them. The runs have a frozen core, and on our test molecules r²SCAN's 2p shifts of Al, Si, P and S were on average 6 to 7% larger than all-electron PySCF's, by up to 0.6 eV, and some metals' were off by as large a share or more. A small shift whose initial- and final-state parts nearly cancel can be off by a larger one. A member with unlike atoms of an element gives the sort that its note names. Unless the quantity names an element, that atom can be of another element from one member to the next, as the one that binds comes first. Outside metals each face has its own zero, its vacuum level, so a change of binding energy between faces includes that of their potentials, and spectra wouldn't show it as it stands. Members can differ in their site and coverage, and their own records have the known errors."], "members": [{"member": "amorphous Al₂O₃ with 7.2 OH per nm²", "note": "1s of O in AcOH, bonded to C, and to Al of the surface", "r²SCAN": 538.15, "HSE06": 538.16, "PBEsol": 538.13}, {"member": "amorphous SiO₂ with 4.1 OH per nm²", "note": "1s of O in AcOH (which has no bond to the surface), bonded to H and C; its sort is unchecked against measurements", "r²SCAN": 539.69, "HSE06": 539.7, "PBEsol": 539.62}, {"member": "amorphous InGaZnO₄ with 6.9 OH per nm²", "note": "1s of O in AcOH, bonded to C, and to Ga of the surface; its sort is unchecked against measurements", "r²SCAN": 537.21, "HSE06": 537.25, "PBEsol": 537.13}, {"member": "amorphous HfO₂ with 6.7 OH per nm²", "note": "1s of O in AcOH, bonded to C, and to Hf of the surface; its sort is unchecked against measurements", "r²SCAN": 537.33, "HSE06": 537.34, "PBEsol": 537.29}, {"member": "amorphous Ta₂O₅ with 4.7 OH per nm²", "note": "1s of O in AcOH, bonded to C, and to Ta of the surface; its sort is unchecked against measurements", "r²SCAN": 536.91, "HSE06": 536.93, "PBEsol": 536.91}]}, {"quantity": "shift from free AcOH's O bonded to C, in eV", "methods_and_checks": ["Plane-wave PAW DFT in VASP 6.6.1, as the difference of total energies with and without a core hole, corrected on a surface for the hole's periodic images. Each functional takes the same structure, which r²SCAN+rVV10 in our DFT code relaxed, mostly from a learned potential's proposal. Each element's binding energies are tied to one measured line, so the functionals' agreement on their size shows little, and it's their changes between members that test them. The runs have a frozen core, and on our test molecules r²SCAN's 2p shifts of Al, Si, P and S were on average 6 to 7% larger than all-electron PySCF's, by up to 0.6 eV, and some metals' were off by as large a share or more. A small shift whose initial- and final-state parts nearly cancel can be off by a larger one. A member with unlike atoms of an element gives the sort that its note names. Unless the quantity names an element, that atom can be of another element from one member to the next, as the one that binds comes first. Outside metals each face has its own zero, its vacuum level, so a change of binding energy between faces includes that of their potentials, and spectra wouldn't show it as it stands. Members can differ in their site and coverage, and their own records have the known errors."], "members": [{"member": "amorphous Al₂O₃ with 7.2 OH per nm²", "note": "1s of O in AcOH, bonded to C, and to Al of the surface; counted from free AcOH's O bonded to C", "r²SCAN": -0.04, "HSE06": -0.04, "PBEsol": -0.13}, {"member": "amorphous SiO₂ with 4.1 OH per nm²", "note": "1s of O in AcOH (which has no bond to the surface), bonded to C; counted from free AcOH's O bonded to C; its sort is unchecked against measurements", "r²SCAN": 0.16, "HSE06": 0.14, "PBEsol": 0.12}, {"member": "amorphous InGaZnO₄ with 6.9 OH per nm²", "note": "1s of O in AcOH, bonded to C, and to Ga of the surface; counted from free AcOH's O bonded to C; its sort is unchecked against measurements", "r²SCAN": -0.98, "HSE06": -0.95, "PBEsol": -1.13}, {"member": "amorphous HfO₂ with 6.7 OH per nm²", "note": "1s of O in AcOH, bonded to C, and to Hf of the surface; counted from free AcOH's O bonded to C; its sort is unchecked against measurements", "r²SCAN": -0.86, "HSE06": -0.86, "PBEsol": -0.97}, {"member": "amorphous Ta₂O₅ with 4.7 OH per nm²", "note": "1s of O in AcOH, bonded to C, and to Ta of the surface; counted from free AcOH's O bonded to C; its sort is unchecked against measurements", "r²SCAN": -1.28, "HSE06": -1.26, "PBEsol": -1.35}], "agreement": {"margin": 0.1, "all methods": {"on_each_member's_sign": {"agree": 4, "disagree": 0, "too_close_to_tell": 1}, "on_each_pair's_order": {"agree": 9, "disagree": 0, "too_close_to_tell": 1}}, "HSE06 against r²SCAN": {"on_each_member's_sign": {"agree": 4, "disagree": 0, "too_close_to_tell": 1}, "on_each_pair's_order": {"agree": 9, "disagree": 0, "too_close_to_tell": 1}, "mean_difference": 0.006, "mean_absolute_difference_as_percent_of_the_mean_size": 2.1, "mean_absolute_difference_in_changes_between_members_as_percent_of_their_mean_size": 3.1}, "PBEsol against r²SCAN": {"on_each_member's_sign": {"agree": 4, "disagree": 0, "too_close_to_tell": 1}, "on_each_pair's_order": {"agree": 10, "disagree": 0}, "mean_difference": -0.092, "mean_absolute_difference_as_percent_of_the_mean_size": 13.9, "mean_absolute_difference_in_changes_between_members_as_percent_of_their_mean_size": 6.8}}}, {"quantity": "C 1s binding energy from the clean face's vacuum level, in eV", "methods_and_checks": ["Plane-wave PAW DFT in VASP 6.6.1, as the difference of total energies with and without a core hole, corrected on a surface for the hole's periodic images. Each functional takes the same structure, which r²SCAN+rVV10 in our DFT code relaxed, mostly from a learned potential's proposal. Each element's binding energies are tied to one measured line, so the functionals' agreement on their size shows little, and it's their changes between members that test them. The runs have a frozen core, and on our test molecules r²SCAN's 2p shifts of Al, Si, P and S were on average 6 to 7% larger than all-electron PySCF's, by up to 0.6 eV, and some metals' were off by as large a share or more. A small shift whose initial- and final-state parts nearly cancel can be off by a larger one. A member with unlike atoms of an element gives the sort that its note names. Unless the quantity names an element, that atom can be of another element from one member to the next, as the one that binds comes first. Outside metals each face has its own zero, its vacuum level, so a change of binding energy between faces includes that of their potentials, and spectra wouldn't show it as it stands. Members can differ in their site and coverage, and their own records have the known errors."], "members": [{"member": "amorphous Al₂O₃ with 7.2 OH per nm²", "note": "1s of C in AcOH, bonded to 2 O and C; its own record has a doubt. Its energy was slow to settle, probably as electrons drifted into a level that the hole pulls down, so every functional's value may include some or all of that transfer. Its values, but for PBEsol's, are from a second start, which stops sooner, with less transfer of electrons, and where a transfer is real the first may be the better.", "HSE06": 295.46, "PBEsol": 294.91}, {"member": "amorphous SiO₂ with 4.1 OH per nm²", "note": "1s of C in AcOH (which has no bond to the surface), bonded to 2 O and C; its sort is unchecked against measurements", "r²SCAN": 295.32, "HSE06": 295.57, "PBEsol": 295.16}, {"member": "amorphous InGaZnO₄ with 6.9 OH per nm²", "note": "1s of C in AcOH, bonded to 2 O and C; its own record has a doubt; its sort is unchecked against measurements. Its energy was slow to settle, probably as electrons drifted into a level that the hole pulls down, so every functional's value may include some or all of that transfer. Its values, but for PBEsol's, are from a second start, which stops sooner, with less transfer of electrons, and where a transfer is real the first may be the better.", "HSE06": 294.53, "PBEsol": 293.83}, {"member": "amorphous HfO₂ with 6.7 OH per nm²", "note": "1s of C in AcOH, bonded to 2 O and C; its own record has a doubt; its sort is unchecked against measurements. Its energy was slow to settle, probably as electrons drifted into a level that the hole pulls down, so every functional's value may include some or all of that transfer.", "r²SCAN": 293.88, "HSE06": 294.33, "PBEsol": 293.73}, {"member": "amorphous Ta₂O₅ with 4.7 OH per nm²", "note": "1s of C in AcOH, bonded to 2 O and C; its own record has a doubt; its sort is unchecked against measurements. Its energy was slow to settle, probably as electrons drifted into a level that the hole pulls down, so every functional's value may include some or all of that transfer.", "r²SCAN": 293.89, "HSE06": 294.22, "PBEsol": 293.68}]}, {"quantity": "shift from free AcOH's C bonded to 2 O and C, in eV", "methods_and_checks": ["Plane-wave PAW DFT in VASP 6.6.1, as the difference of total energies with and without a core hole, corrected on a surface for the hole's periodic images. Each functional takes the same structure, which r²SCAN+rVV10 in our DFT code relaxed, mostly from a learned potential's proposal. Each element's binding energies are tied to one measured line, so the functionals' agreement on their size shows little, and it's their changes between members that test them. The runs have a frozen core, and on our test molecules r²SCAN's 2p shifts of Al, Si, P and S were on average 6 to 7% larger than all-electron PySCF's, by up to 0.6 eV, and some metals' were off by as large a share or more. A small shift whose initial- and final-state parts nearly cancel can be off by a larger one. A member with unlike atoms of an element gives the sort that its note names. Unless the quantity names an element, that atom can be of another element from one member to the next, as the one that binds comes first. Outside metals each face has its own zero, its vacuum level, so a change of binding energy between faces includes that of their potentials, and spectra wouldn't show it as it stands. Members can differ in their site and coverage, and their own records have the known errors."], "members": [{"member": "amorphous Al₂O₃ with 7.2 OH per nm²", "note": "1s of C in AcOH, bonded to 2 O and C; counted from free AcOH's C bonded to 2 O and C; its own record has a doubt. Its energy was slow to settle, probably as electrons drifted into a level that the hole pulls down, so every functional's value may include some or all of that transfer. Its values, but for PBEsol's, are from a second start, which stops sooner, with less transfer of electrons, and where a transfer is real the first may be the better.", "HSE06": -0.02, "PBEsol": -0.26}, {"member": "amorphous SiO₂ with 4.1 OH per nm²", "note": "1s of C in AcOH (which has no bond to the surface), bonded to 2 O and C; counted from free AcOH's C bonded to 2 O and C; its sort is unchecked against measurements", "r²SCAN": 0.07, "PBEsol": -0.01}, {"member": "amorphous InGaZnO₄ with 6.9 OH per nm²", "note": "1s of C in AcOH, bonded to 2 O and C; counted from free AcOH's C bonded to 2 O and C; its own record has a doubt; its sort is unchecked against measurements. Its energy was slow to settle, probably as electrons drifted into a level that the hole pulls down, so every functional's value may include some or all of that transfer. Its values, but for PBEsol's, are from a second start, which stops sooner, with less transfer of electrons, and where a transfer is real the first may be the better.", "HSE06": -0.95, "PBEsol": -1.33}, {"member": "amorphous HfO₂ with 6.7 OH per nm²", "note": "1s of C in AcOH, bonded to 2 O and C; counted from free AcOH's C bonded to 2 O and C; its own record has a doubt; its sort is unchecked against measurements. Its energy was slow to settle, probably as electrons drifted into a level that the hole pulls down, so every functional's value may include some or all of that transfer.", "r²SCAN": -1.38, "HSE06": -1.15, "PBEsol": -1.44}, {"member": "amorphous Ta₂O₅ with 4.7 OH per nm²", "note": "1s of C in AcOH, bonded to 2 O and C; counted from free AcOH's C bonded to 2 O and C; its own record has a doubt; its sort is unchecked against measurements. Its energy was slow to settle, probably as electrons drifted into a level that the hole pulls down, so every functional's value may include some or all of that transfer.", "r²SCAN": -1.37, "HSE06": -1.25, "PBEsol": -1.49}]}, {"quantity": "shift from free AcOH's O bonded to H and C, in eV", "methods_and_checks": ["Plane-wave PAW DFT in VASP 6.6.1, as the difference of total energies with and without a core hole, corrected on a surface for the hole's periodic images. Each functional takes the same structure, which r²SCAN+rVV10 in our DFT code relaxed, mostly from a learned potential's proposal. Each element's binding energies are tied to one measured line, so the functionals' agreement on their size shows little, and it's their changes between members that test them. The runs have a frozen core, and on our test molecules r²SCAN's 2p shifts of Al, Si, P and S were on average 6 to 7% larger than all-electron PySCF's, by up to 0.6 eV, and some metals' were off by as large a share or more. A small shift whose initial- and final-state parts nearly cancel can be off by a larger one. A member with unlike atoms of an element gives the sort that its note names. Unless the quantity names an element, that atom can be of another element from one member to the next, as the one that binds comes first. Outside metals each face has its own zero, its vacuum level, so a change of binding energy between faces includes that of their potentials, and spectra wouldn't show it as it stands. Members can differ in their site and coverage, and their own records have the known errors."], "members": [{"member": "amorphous Al₂O₃ with 7.2 OH per nm²", "note": "1s of O in AcOH, bonded to H and C; counted from free AcOH's O bonded to H and C", "r²SCAN": -1.01, "HSE06": -0.99, "PBEsol": -1.09}, {"member": "amorphous SiO₂ with 4.1 OH per nm²", "note": "1s of O in AcOH (which has no bond to the surface), bonded to H and C; counted from free AcOH's O bonded to H and C; its sort is unchecked against measurements", "r²SCAN": -0.45, "HSE06": -0.44, "PBEsol": -0.52}, {"member": "amorphous InGaZnO₄ with 6.9 OH per nm²", "note": "1s of O in AcOH, bonded to H and C; counted from free AcOH's O bonded to H and C; its sort is unchecked against measurements", "r²SCAN": -1.83, "HSE06": -1.78, "PBEsol": -1.95}, {"member": "amorphous HfO₂ with 6.7 OH per nm²", "note": "1s of O in AcOH, bonded to H and C; counted from free AcOH's O bonded to H and C; its sort is unchecked against measurements", "r²SCAN": -1.89, "HSE06": -1.88, "PBEsol": -1.98}, {"member": "amorphous Ta₂O₅ with 4.7 OH per nm²", "note": "1s of O in AcOH, bonded to H and C; counted from free AcOH's O bonded to H and C; its sort is unchecked against measurements", "r²SCAN": -2.32, "HSE06": -2.3, "PBEsol": -2.38}], "agreement": {"margin": 0.1, "all methods": {"on_each_member's_sign": {"agree": 5, "disagree": 0}, "on_each_pair's_order": {"agree": 9, "disagree": 0, "too_close_to_tell": 1}}, "HSE06 against r²SCAN": {"on_each_member's_sign": {"agree": 5, "disagree": 0}, "on_each_pair's_order": {"agree": 9, "disagree": 0, "too_close_to_tell": 1}, "mean_difference": 0.022, "mean_absolute_difference_as_percent_of_the_mean_size": 1.5, "mean_absolute_difference_in_changes_between_members_as_percent_of_their_mean_size": 1.9}, "PBEsol against r²SCAN": {"on_each_member's_sign": {"agree": 5, "disagree": 0}, "on_each_pair's_order": {"agree": 9, "disagree": 0, "too_close_to_tell": 1}, "mean_difference": -0.084, "mean_absolute_difference_as_percent_of_the_mean_size": 5.6, "mean_absolute_difference_in_changes_between_members_as_percent_of_their_mean_size": 3.0}}}, {"quantity": "shift from free AcOH's C bonded to 3 H and C, in eV", "methods_and_checks": ["Plane-wave PAW DFT in VASP 6.6.1, as the difference of total energies with and without a core hole, corrected on a surface for the hole's periodic images. Each functional takes the same structure, which r²SCAN+rVV10 in our DFT code relaxed, mostly from a learned potential's proposal. Each element's binding energies are tied to one measured line, so the functionals' agreement on their size shows little, and it's their changes between members that test them. The runs have a frozen core, and on our test molecules r²SCAN's 2p shifts of Al, Si, P and S were on average 6 to 7% larger than all-electron PySCF's, by up to 0.6 eV, and some metals' were off by as large a share or more. A small shift whose initial- and final-state parts nearly cancel can be off by a larger one. A member with unlike atoms of an element gives the sort that its note names. Unless the quantity names an element, that atom can be of another element from one member to the next, as the one that binds comes first. Outside metals each face has its own zero, its vacuum level, so a change of binding energy between faces includes that of their potentials, and spectra wouldn't show it as it stands. Members can differ in their site and coverage, and their own records have the known errors."], "members": [{"member": "amorphous Al₂O₃ with 7.2 OH per nm²", "note": "1s of C in AcOH, bonded to 3 H and C; counted from free AcOH's C bonded to 3 H and C", "r²SCAN": -0.36, "HSE06": -0.32, "PBEsol": -0.45}, {"member": "amorphous SiO₂ with 4.1 OH per nm²", "note": "1s of C in AcOH (which has no bond to the surface), bonded to 3 H and C; counted from free AcOH's C bonded to 3 H and C; its sort is unchecked against measurements", "r²SCAN": -0.42, "HSE06": -0.42, "PBEsol": -0.48}, {"member": "amorphous InGaZnO₄ with 6.9 OH per nm²", "note": "1s of C in AcOH, bonded to 3 H and C; counted from free AcOH's C bonded to 3 H and C; its sort is unchecked against measurements", "r²SCAN": -1.02, "HSE06": -0.94, "PBEsol": -1.16}, {"member": "amorphous HfO₂ with 6.7 OH per nm²", "note": "1s of C in AcOH, bonded to 3 H and C; counted from free AcOH's C bonded to 3 H and C; its sort is unchecked against measurements", "r²SCAN": -0.87, "HSE06": -0.82, "PBEsol": -0.97}, {"member": "amorphous Ta₂O₅ with 4.7 OH per nm²", "note": "1s of C in AcOH, bonded to 3 H and C; counted from free AcOH's C bonded to 3 H and C; its sort is unchecked against measurements", "r²SCAN": -1.68, "HSE06": -1.65, "PBEsol": -1.75}], "agreement": {"margin": 0.1, "all methods": {"on_each_member's_sign": {"agree": 5, "disagree": 0}, "on_each_pair's_order": {"agree": 9, "disagree": 0, "too_close_to_tell": 1}}, "HSE06 against r²SCAN": {"on_each_member's_sign": {"agree": 5, "disagree": 0}, "on_each_pair's_order": {"agree": 9, "disagree": 0, "too_close_to_tell": 1}, "mean_difference": 0.04, "mean_absolute_difference_as_percent_of_the_mean_size": 4.6, "mean_absolute_difference_in_changes_between_members_as_percent_of_their_mean_size": 5.6}, "PBEsol against r²SCAN": {"on_each_member's_sign": {"agree": 5, "disagree": 0}, "on_each_pair's_order": {"agree": 9, "disagree": 0, "too_close_to_tell": 1}, "mean_difference": -0.092, "mean_absolute_difference_as_percent_of_the_mean_size": 10.6, "mean_absolute_difference_in_changes_between_members_as_percent_of_their_mean_size": 5.9}}}, {"quantity": "shift from the substrate's own line, of a surface atom that the species has changed, in eV", "methods_and_checks": ["Plane-wave PAW DFT in VASP 6.6.1, as the difference of total energies with and without a core hole, corrected on a surface for the hole's periodic images. Each functional takes the same structure, which r²SCAN+rVV10 in our DFT code relaxed, mostly from a learned potential's proposal. Each element's binding energies are tied to one measured line, so the functionals' agreement on their size shows little, and it's their changes between members that test them. The runs have a frozen core, and on our test molecules r²SCAN's 2p shifts of Al, Si, P and S were on average 6 to 7% larger than all-electron PySCF's, by up to 0.6 eV, and some metals' were off by as large a share or more. A small shift whose initial- and final-state parts nearly cancel can be off by a larger one. A member with unlike atoms of an element gives the sort that its note names. Unless the quantity names an element, that atom can be of another element from one member to the next, as the one that binds comes first. Outside metals each face has its own zero, its vacuum level, so a change of binding energy between faces includes that of their potentials, and spectra wouldn't show it as it stands. Members can differ in their site and coverage, and their own records have the known errors."], "members": [{"member": "amorphous Al₂O₃ with 7.2 OH per nm²", "note": "2p3/2 of surface Al bonded to 5 O, and to O of the species", "r²SCAN": 0.7, "HSE06": 0.72, "PBEsol": 0.67}, {"member": "amorphous InGaZnO₄ with 6.9 OH per nm²", "note": "2p3/2 of surface Ga bonded to 4 O, and to O of the species; its sort is unchecked against measurements", "r²SCAN": 0.61, "HSE06": 0.64, "PBEsol": 0.6}, {"member": "amorphous HfO₂ with 6.7 OH per nm²", "note": "4f7/2 of surface Hf bonded to 6 O, and to O of the species; its sort is unchecked against measurements", "r²SCAN": 0.38, "HSE06": 0.41, "PBEsol": 0.36}, {"member": "amorphous Ta₂O₅ with 4.7 OH per nm²", "note": "4f7/2 of surface Ta bonded to 5 O, and to O of the species; its sort is unchecked against measurements", "r²SCAN": -0.12, "HSE06": -0.13, "PBEsol": -0.12}], "agreement": {"margin": 0.1, "all methods": {"on_each_member's_sign": {"agree": 4, "disagree": 0}, "on_each_pair's_order": {"agree": 5, "disagree": 0, "too_close_to_tell": 1}}, "HSE06 against r²SCAN": {"on_each_member's_sign": {"agree": 4, "disagree": 0}, "on_each_pair's_order": {"agree": 5, "disagree": 0, "too_close_to_tell": 1}, "mean_difference": 0.0175, "mean_absolute_difference_as_percent_of_the_mean_size": 5.0, "mean_absolute_difference_in_changes_between_members_as_percent_of_their_mean_size": 4.8}, "PBEsol against r²SCAN": {"on_each_member's_sign": {"agree": 4, "disagree": 0}, "on_each_pair's_order": {"agree": 5, "disagree": 0, "too_close_to_tell": 1}, "mean_difference": -0.015, "mean_absolute_difference_as_percent_of_the_mean_size": 3.3, "mean_absolute_difference_in_changes_between_members_as_percent_of_their_mean_size": 3.7}}}]}